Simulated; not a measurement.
{"property": "capture of carriers at a defect's level", "host": "Hf₀.₅Zr₀.₅O₂ in hafnia's polar orthorhombic form, with Hf and Zr in alternate (001) planes", "formula": "HfZrO4", "space_group": "Pc", "defect": "Sb on a site of Hf", "symbol": "Sb_Hf", "level": "(-2/-3)", "method": "Every value is calculated by DFT, and not measured, in our plane-wave PAW DFT code. Each is under its method's name: the screened hybrid HSE06; DD-r²SCAN, which is r²SCAN with a share of 1/ε∞ = 0.205 of unscreened exact exchange; the middle-range hybrid HISS; or plain r²SCAN, whose gap is too narrow. The cell has 144 sites, on r²SCAN's lattice, with one mean-value k-point and smooth cutoffs centred on 510 eV (HSE06 and HISS) and 540 eV (DD-r²SCAN and r²SCAN). Each charge's start came from a search of many sites, shapes and spins in r²SCAN and HSE06. HSE06 relaxed those starts. To find two states that a downhill path joins, one charge's structure is then given the other charge and relaxed. Each method relaxed both states at those spins, and followed each along the line through the minima, with closed shells kept unpolarised. Lower electronic states were searched for at both minima's structures, and not at the other points. The points take a looser SCF tolerance than the default, which moved a test's energy by under 0.2 meV. Where the carrier leaves its orbital on the defect, the difference of the two curves is extended as a straight line. Levels have Kumagai and Oba's correction (Phys. Rev. B 89, 195205), and count from that method's own band edges. The ions beyond the cell are added, as a second vibration that a point charge displaces, to the relaxation energies, Huang–Rhys factors, light, barriers and cross-sections. Cross-sections follow Alkauskas, Yan and Van de Walle (Phys. Rev. B 90, 075202), on each method's anharmonic curves. All take HSE06's electron–phonon coupling with the bands within 26 meV of the edge, uncorrected for the cell's charge, and a point charge's Sommerfeld factor at HSE06's harmonic mean mass. That analysis is by our own code. There is no spin–orbit coupling, dispersion term, vibrational entropy or narrowing of the gap by vibrations.", "lab_check": {"result": "This kind missed most of the marks that were set before it was compared with measurements. Only its levels passed. The figures are HSE06's, mostly for Si, Ge and GaN, and no gate oxide or silicon nitride was checked.", "levels": "Passed in HSE06 and DD-r²SCAN, and missed in the other two. 55 of 57 were found, and missed by 0.13 eV on average (10% of the gap), and by up to 0.67. DD-r²SCAN's missed by 0.13, HISS's by 0.18 and r²SCAN's by 0.28. Differences within a host missed by 0.14 eV, which is 90% of their mean size, though those over 0.2 eV had the right sign in 93% of pairs. The only three in oxides (Ga₂O₃ and ZnO) were all about 0.4 eV too shallow (34 to 71% of their depth). HSE06's gaps of GaN and AlN are 8% too narrow, and the other hybrids' 5 to 16% too wide. Oxides' gaps may be further off.", "relaxation_energies": "Missed. 20 were too large by 0.17 eV on average (53% of the measured mean), as an offset and not a factor, and the other hybrids' were larger still. In GaN about 0.07 eV of that comes from how the measured ones are defined. Changes within a host were good to 28%, and those over 0.1 eV had the right sign in 96% of pairs. Ten phonon energies were 37% too low, largely as they leave out the ions beyond the cell.", "light": "Missed. All 16 energies were too low, by 0.45 eV on average (17%; DD-r²SCAN's missed by 12% and HISS's by 11%) and by up to 1.3 in ZnO, though changes over 0.2 eV within a host all had the right sign. Ten widths in GaN were within 11% on average, but their order was unreliable.", "cross_sections": "Missed badly. 30 of 44 got a value. The 16 that release under three times their relaxation energy were off by a median factor of 10, and by up to 10⁵. The other 14 were off by a median factor of about 6,000, and by up to 10¹⁰ or more, nearly all too low, as were all 7 at attractive centres.", "barriers": "Missed. The cross-sections' own had a value for only 11, which missed by 0.02 eV on average, or as much as their size. Of the 16 classical barriers on the curves, 8 were under 0.1 eV, and the rest were 0.12 to 2.3 eV. So a high barrier or a small cross-section here doesn't show that the real capture is slow."}, "known_error": "A random sample, of 69 levels of 25 defects, was repeated in HSE06 in a cell about twice as large, at one k-point. In gaps over 2 eV the levels moved by 0.3% of the gap on average, the relaxation energies by 1.5% of their mean and the barriers by 5% of theirs. In narrower gaps those were 1.3%, 7% and 27%, the last mostly in a few cases. Cross-sections typically moved under twofold, but at worst by over 10⁵ (in Ge). By the later, fuller set of those repeats, about one in nine distances between the minima, and one in seven Huang–Rhys factors, moved by 10% or more. Searching 26 crossings in all coordinates changed their barriers by about 20% of their mean, and lowered 5 by over 0.1 eV. In a small cell, VASP's HSE06 repeated 172 sums of the two relaxation energies to 0.3% of their mean in the wider gaps, and to 0.5% in the narrower. In one more it ended in another electronic state, and was 55% higher. A barrier that rests on an extended curve is rough. Searching 47 defects again, with three times the random moves, found a state that was over 0.1 eV lower at 5 of their 154 stable charges (3%), all in oxides.", "definitions": "Q is the mass-weighted distance along the straight line from the higher charge's minimum (x = 0) to the lower's (x = 1). A charge's relaxation energy is its energy at the other's structure above its own minimum. Its phonon energy is from the cell's curvature along Q about that minimum, and its Huang–Rhys factor counts the phonons in its relaxation. A barrier on the curves is the least classical energy at which the two states meet, with the carrier at its band's edge. Tunnelling or a crossing off the line can make a real activation energy far lower, and a repulsive centre's field adds to it. Marcus's is (released − λ)²/4λ, for the mean relaxation energy λ, where the two are within twofold. A capture is inverted if it releases more than the final charge's relaxation energy. Light's energies are vertical ones, between the level and that band's edge. They're given where they lie in the gap and both charges keep the carrier on the defect, and don't show that it glows. A width is at half height, for a Gaussian. It takes one vibration along the line for all those in the cell, and so is narrower than they would give wherever soft and stiff ones both take part. A cross-section is for direct capture by many phonons alone, into one final structure, and is the coefficient over √(3kT/m), with the density-of-states mass. It leaves out capture through excited or hydrogen-like states, other vibrations, Auger capture and light, so a real one can be far larger. The carrier is taken to be in its band, though many oxides trap holes by themselves. A host's atom between the sites, with an empty site beside it, has sometimes just swung aside by about 1 Å, with its bonds whole. A small v is a vacancy.", "notes_with_values_in_HSE06_unless_they_name_another_method": ["In this host HSE06 traps a hole with no defect, about 0.35 eV from its band's edge. So a defect binds one only by as much as its level is deeper than that.", "Some of these results are doubtful; see the notes after them."], "band_gap_eV": {"HSE06": 5.62, "DD-r²SCAN": 6.33, "HISS": 6.49, "r²SCAN": 4.47}, "level_above_valence_band_eV": {"HSE06": 4.95, "DD-r²SCAN": 5.36, "HISS": 5.63, "r²SCAN": 4.21}, "distance_between_the_minima_u½Å": {"HSE06": 5.88, "DD-r²SCAN": 6.04, "HISS": 6.15, "r²SCAN": 5.75}, "longest_move_of_an_atom_Å": {"HSE06": 0.44, "DD-r²SCAN": 0.47, "HISS": 0.47, "r²SCAN": 0.46}, "part_of_each_relaxation_energy_from_ions_beyond_the_cell_eV": 0.29, "states": [{"charge": -2, "net_spin_μB": 1, "structure_in_HSE06": "One Sb lies on a 7-fold site of Hf, with 5 O at 2.04 to 2.45 Å.", "relaxation_energy_eV": {"HSE06": 1.2, "DD-r²SCAN": 1.22, "HISS": 1.29, "r²SCAN": 1.13}, "phonon_energy_meV": {"HSE06": 25, "DD-r²SCAN": 28, "HISS": 28, "r²SCAN": 24}, "Huang_Rhys_factor": {"HSE06": 40.0, "DD-r²SCAN": 37.0, "HISS": 39.0, "r²SCAN": 39.0}}, {"charge": -3, "net_spin_μB": 0, "structure_in_HSE06": "One Sb lies 0.46 Å from a 7-fold site of Hf, with 3 O at 2.01 to 2.44 Å.", "relaxation_is_a_rough_one_from_an_extended_curve_in": "HSE06, DD-r²SCAN, HISS and r²SCAN", "relaxation_energy_eV": {"HSE06": 1.42, "DD-r²SCAN": 1.5, "HISS": 1.64, "r²SCAN": 1.32}, "phonon_energy_meV": {"HSE06": 21, "DD-r²SCAN": 21, "HISS": 22, "r²SCAN": 21}, "Huang_Rhys_factor": {"HSE06": 56.0, "DD-r²SCAN": 60.0, "HISS": 65.0, "r²SCAN": 53.0}}], "electron_capture": {"reaction": "Sb_Hf(-2) + e⁻ → Sb_Hf(-3)", "centre": "repulsive", "energy_released_eV": {"HSE06": 0.67, "DD-r²SCAN": 0.97, "HISS": 0.86, "r²SCAN": 0.26}, "barrier_rests_on_an_extended_curve_in": "DD-r²SCAN and r²SCAN", "barrier_on_the_curves_eV": {"DD-r²SCAN": 0.09}, "Marcus's_barrier_eV": {"HSE06": 0.08, "DD-r²SCAN": 0.03, "HISS": 0.06, "r²SCAN": 0.19}, "absorbed_light_that_frees_the_carrier_eV": {"HSE06": 1.86, "DD-r²SCAN": 2.19, "HISS": 2.15, "r²SCAN": 1.38}, "direct_multiphonon_cross_section_at_300_K_cm²": {"HSE06": 3.7e-20, "DD-r²SCAN": 4.7e-19, "HISS": 3.2e-20, "r²SCAN": 5.4e-22}, "its_range_among_the_hybrids_in_decades": 1.2, "in_HSE06": {"coupling_eV_per_u½Å": 0.014, "coupling_taken_at": "Sb_Hf(-3)", "Sommerfeld_factor_at_300_K": 0.0004, "coefficient_at_300_K_cm³_per_s": 3.2e-13, "cross_section_cm²": {"150 K": 1.2e-22, "450 K": 4e-19}, "its_activation_energy_near_300_K_eV": 0.17}}, "hole_capture": {"reaction": "Sb_Hf(-3) + h⁺ → Sb_Hf(-2)", "centre": "attractive", "energy_released_eV": {"HSE06": 4.95, "DD-r²SCAN": 5.36, "HISS": 5.63, "r²SCAN": 4.21}, "barrier_on_the_curves_eV": {"HSE06": "over 2.5", "DD-r²SCAN": "over 2.5", "HISS": "over 2.5", "r²SCAN": "over 2.5"}, "Marcus's_barrier_eV": {"HSE06": "over 2.5", "DD-r²SCAN": "over 2.5", "HISS": "over 2.5", "r²SCAN": 1.83}, "emitted_light_eV": {"HSE06": 3.75, "DD-r²SCAN": 4.14, "HISS": 4.34, "r²SCAN": 3.08}, "its_width_at_0_K_eV": {"HSE06": 0.44, "DD-r²SCAN": 0.44, "HISS": 0.44, "r²SCAN": 0.44}, "doubts_on_the_cross_section": "In HSE06 the capture releases over three times its relaxation energy, where one vibration gives far too little, and other routes usually take over. An attractive centre often captures much faster through its hydrogen-like states.", "direct_multiphonon_cross_section_at_300_K_cm²": {"HSE06": "under 1e-24", "DD-r²SCAN": "under 1e-24", "HISS": "under 1e-24", "r²SCAN": "under 1e-24"}, "in_HSE06": {"coupling_eV_per_u½Å": 0.0098, "coupling_taken_at": "Sb_Hf(-3)", "Sommerfeld_factor_at_300_K": 27.0}}, "agreement_between_methods": {"the_level_lies": {"in the gap's upper half": "HSE06, DD-r²SCAN, HISS and r²SCAN"}, "the_lower_barrier_on_the_curves_is": {"the electron's": "HSE06, DD-r²SCAN, HISS and r²SCAN"}, "the_electron's_capture_is": {"not inverted": "HSE06, DD-r²SCAN, HISS and r²SCAN"}, "the_hole's_capture_is": {"inverted": "HSE06, DD-r²SCAN, HISS and r²SCAN"}, "range_of_λ_among_the_hybrids_as_percent_of_its_mean": 11}, "atoms_in_HSE06": {"orbital_that_takes_the_carrier": "By Löwdin's projections at x = 0.5 and one k-point, which can make like atoms differ, it has 29% on Sb1 (mostly p), 22% on Zr1 (mostly d) and 17% on Zr3 (mostly d), and 5% on the half of the atoms that is furthest from the defect.", "bonds_and_near_distances_that_change_most_Å_from_-2_to_-3": ["O2–Sb1 2.092 → 2.892", "O5–Sb1 2.450 → 2.767", "O4–Sb1 2.361 → 2.675", "O6–Sb1 2.652 → 2.437", "Hf1–O8 3.110 → 2.897", "Zr2–O2 2.179 → 2.003"], "columns": "atom | place at x = 0, in Å from the defect's middle | move to x = 1, in Å | moments at x = 0 and 1, in μB | Bader charges likewise", "nearest_atoms": ["Sb1 | 0.00 0.00 0.00 | -0.03 -0.07 -0.44 | 0.07 0.00 | 2.00 1.18", "O1 | -0.90 1.69 -0.70 | -0.06 -0.02 -0.16 | 0.00 0.00 | -1.37 -1.37", "O2 | 0.52 0.88 1.83 | 0.03 -0.02 0.41 | 0.01 0.00 | -1.36 -1.31", "O3 | 1.77 0.88 -0.72 | 0.05 0.01 0.01 | 0.01 0.00 | -1.38 -1.37", "O4 | -1.52 -1.20 1.35 | -0.06 -0.06 0.03 | 0.01 0.00 | -1.36 -1.34", "O5 | 1.30 -1.58 1.35 | 0.02 -0.07 0.04 | 0.00 0.00 | -1.37 -1.36", "O6 | -1.83 -1.33 -1.37 | -0.06 -0.01 0.03 | 0.01 0.00 | -1.36 -1.36", "O7 | 1.36 -1.89 -1.38 | 0.12 -0.15 -0.06 | 0.04 0.00 | -1.39 -1.36", "Zr1 | 2.19 -0.23 -2.49 | -0.03 0.02 0.03 | 0.32 0.00 | 2.53 2.55", "Zr2 | 2.28 -0.18 2.55 | -0.05 0.00 0.00 | 0.01 0.00 | 2.72 2.71", "Zr3 | -0.33 -2.41 -2.45 | 0.00 0.02 0.01 | 0.27 0.00 | 2.57 2.61", "O8 | 0.52 0.95 -3.36 | 0.08 0.10 -0.13 | 0.03 0.00 | -1.38 -1.38", "O9 | 1.70 0.86 4.36 | 0.08 -0.07 0.19 | 0.00 0.00 | -1.38 -1.38", "Hf1 | 2.61 2.52 -5.04 | -0.02 -0.03 0.02 | 0.01 0.00 | 2.77 2.77"]}, "curves_in_HSE06": {"columns": "x | Q in u½Å | the cell's energy in eV above its own minimum, of Sb_Hf(-2) | of Sb_Hf(-3). Brackets mark a point that the curve leaves out, as one charge's electrons are changing their state there or before it, and a dash one that wasn't obtained.", "points": ["-0.61 | -3.60 | 2.660 | (3.745)", "-0.51 | -3.00 | 1.554 | (2.660)", "-0.37 | -2.15 | 0.623 | (1.752)", "0.00 | 0.00 | 0.000 | (1.030)", "0.25 | 1.47 | 0.084 | 0.749", "0.50 | 2.94 | 0.242 | 0.397", "0.75 | 4.41 | 0.498 | 0.111", "1.00 | 5.88 | 0.911 | 0.000", "1.29 | 7.58 | 1.612 | 0.166", "1.54 | 9.07 | 2.441 | 0.611", "1.81 | 10.66 | 3.536 | 1.406", "2.09 | 12.31 | 4.928 | 2.603"]}, "host_crystal": {"primitive_cell_Å": ["0.0000 5.0511 0.0000", "-0.0077 0.0000 5.0781", "5.2654 0.0000 -0.0080"], "supercell_matrix": [[-2, 1, -1], [1, -2, -1], [-1, -2, 1]], "nearest_image_Å": 12.5, "means_over_directions_in_r²SCAN": {"optical_permittivity": 4.88, "static_permittivity": 23.6, "mean_longitudinal_optical_phonon_meV": 83}, "masses_of_one_band_and_valley_in_HSE06": {"electron": {"density_of_states": 1.8, "harmonic_mean": 1.8}, "hole": {"density_of_states": 2.5, "harmonic_mean": 1.7}}}, "notes_on_the_results": {"notes_with_values_in_HSE06_unless_they_name_another_method": ["Sb_Hf(-2) is never the lowest charge (a negative U), by at least 0.53 eV: -1 and -5 are equal at 5.04 eV from the valence band's edge.", "The search for starts, in HSE06 or r²SCAN, met a state a little under its own lowest Sb_Hf(-2), at this charge or another, in which the host had rearranged further or another defect had formed. That state wasn't taken as a start.", "This Sb_Hf(-3) lies 0.17 eV above the lowest that was found at that charge, and so is metastable. The level between the two charges' lowest states is at 4.78 eV from the valence band's edge.", "Sb_Hf(-3) is never the lowest charge (a negative U), by at least 0.27 eV: -1 and -5 are equal at 5.04 eV from the valence band's edge.", "The search for starts, in HSE06 or r²SCAN, met a state well under its own lowest Sb_Hf(-3), at this charge or another, in which the host had rearranged further or another defect had formed. That state wasn't taken as a start."]}, "run_times": ["HSE06 relaxation and search for lower electronic states in our DFT code, 4 runs (144 atoms): 28 to 35 s each on one H100.", "HSE06 in our DFT code: both charges' relaxations, the points of both curves, and the searches for lower electronic states (144 atoms): 226 s on one H100.", "HSE06 relaxation of the perfect supercell, and band edges in the primitive cell, in our DFT code (144 atoms): 24 s on one H200.", "HSE06 electron–phonon couplings with the band edges in our DFT code (144 atoms): 63 s on one H100.", "DD-r²SCAN in our DFT code: both charges' relaxations, the points of both curves, and the searches for lower electronic states (144 atoms): 297 s on one H100.", "DD-r²SCAN relaxation of the perfect supercell, and band edges in the primitive cell, in our DFT code (144 atoms): 24 s on one H200.", "HISS in our DFT code: both charges' relaxations, the points of both curves, and the searches for lower electronic states (144 atoms): 307 s on one H100.", "HISS relaxation of the perfect supercell, and band edges in the primitive cell, in our DFT code (144 atoms): 34 s on one H200.", "r²SCAN in our DFT code: both charges' relaxations, the points of both curves, and the searches for lower electronic states (144 atoms): 1,334 s on 32 vCPUs (AMD EPYC 9755).", "r²SCAN relaxation of the perfect supercell, and band edges in the primitive cell, in our DFT code (144 atoms): 17 s on 32 vCPUs (AMD EPYC)."]}